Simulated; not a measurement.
{"formula": "ZnInGaO4", "crystal": "ordered InGaZnO4", "space_group": "R3m", "property": "how much a point defect lowers the lattice thermal conductivity", "of": {"defect": "a vacancy on O's site", "site": "3a (0, 0, 0.0973)", "charge": 2, "unpaired_electrons": 0, "masses_amu": {"O": 16.0}, "1e20_per_cm3_as_percent_of_the_atoms": 0.12}, "series": ["Defects on O's site in ordered InGaZnO4, at a charge of +2, as scatterers of heat", "A vacancy on O's site in ordered InGaZnO4, at 3a (0, 0, 0.0973), at each charge, as a scatterer of heat", "A vacancy on O's site in different crystals, at a charge of +2, as a scatterer of heat"], "method": {"programs": "VASP 6.6.1 for the forces, phono3py 4.13 for three-phonon scattering and the Boltzmann equation, FourPhonon 1.3 for four-phonon scattering, and our own scripts for the sum over the three lowest branches, isotope scattering (by Tamura's formula), relaxations, force constants and T-matrix", "steps": ["The defect was relaxed in r²SCAN from only 3 starting structures, which ended within 0.01 eV of each other, and the lowest was kept, so a lower structure may have been missed. Its charge and spin were chosen to give a closed shell, and we haven't checked that this charge is the stable one at any Fermi level.", "It was relaxed in r²SCAN in supercells of 63 and 175 sites, and from r²SCAN's structure in HSE06 and in PBEsol in 63, each at that method's own lattice constants, in a uniform background charge. Its distances and stretching constants are given for the large supercell in r²SCAN, and for the small one in the other two.", "In each of those, force constants were calculated for the first neighbours of the vacant site, and for any far-moved or spin-bearing atoms and their neighbours, by moves of ±0.02 Å, with symmetry used for equivalent atoms. In r²SCAN's small supercell that was done for the nearest 17 atoms, out to about the second neighbours, and every method takes the outer ones' part from there. HSE06 and PBEsol take the change from the small supercell to the large one from r²SCAN. Further out, to about 9 Å, the change in the force constants comes from the defect's strain and the pure crystal's third-order constants.", "Each phonon's rate of scattering is the T-matrix's, which holds to all orders for one defect in an endless crystal (after Mingo and others, 2010). It's averaged over the defect's orientations, multiplied by the concentration, and added to the phonon's other rates. A rate that is given for a frequency is a weighted mean over the phonons within about 12% of it, each scaled to it as the fourth power (or within about 20% and as the square, for the pure crystal's). So near a sharp resonance it can be far from the rate at that very frequency. Mass and bonds interfere, so their separate parts don't add up to the whole. A resonance here is a frequency at which one scattering channel's phase shift rises through an odd multiple of π/2, where that channel scatters as strongly as it can. It may be sharp or very broad, and is counted only if the shift goes on by at least 0.1π before it falls back. The shifts are found with the crystal's spectrum smoothed over about 0.2% of its highest frequency, so a resonance that needs a sharper feature of that spectrum, such as a flat band's edge, isn't counted. In 200 tests on coarser grids of frequencies and wavevectors, 96% gave the same result within 3%. In the others the lowest resonance moved by up to 60%, or was found on only one grid.", "The pure crystal was relaxed in each method, at 0 K and with no thermal expansion. HSE06's was relaxed in r²SCAN with the hybrid's change in the forces and stress added, as found in a supercell of 63 atoms.", "Its harmonic force constants come from moving each atom by ±0.02 Å, in r²SCAN in a supercell of 224 atoms. HSE06's and PBEsol's are those, plus the method's own difference from r²SCAN in 63 atoms. Each supercell has one k-point, away from Γ, and a cutoff of 420 eV. The dipoles' long-range part has VASP's Born charges in PBEsol, and the electronic permittivity in r²SCAN from our DFT code. It's multiplied by 1.07 in HSE06 and 0.89 in PBEsol, as fitted to their distant force constants.", "Its third- and fourth-order constants were fitted to the forces in small, randomly shaken supercells, in r²SCAN and in PBEsol. HSE06 has no fit of its own. It takes r²SCAN's, with the third order multiplied by 0.97, the ratio of the two methods' cubic forces in one shaken supercell.", "The conductivity is the lattice's alone, with three-phonon, four-phonon and natural isotope scattering, and is a mean over directions unless one is named. Relaxation times were summed over a mesh of 4,761 wavevectors, except in the three lowest branches, which our own script summed over 6,000 distinct ones that crowd towards Γ. There the three- and four-phonon rates are interpolated, with the three-phonon ones near Γ calculated on meshes two and four times as fine. For longer waves than were calculated, both are taken to fall as the square of the frequency. What the full solution of the Boltzmann equation adds to the relaxation times' result was taken from a mesh of 729 wavevectors, and the tunnelling between branches was added."], "known_error": "This method missed our pass mark against measurements at 300 K. For 11 impurities that give few free carriers, r²SCAN's added thermal resistivity is typically off by a factor of 1.6, either way, where the mark was 1.5. The worst three are off by 2.5 to 3, and the conductivity itself typically by 22%. Of 21 pairs of their samples that differ clearly, 15 are in the right order. A twelfth impurity gave no result. No oxide is in that check. It's much worse for dopants that give free carriers. For five in Si, 3C-SiC and GaN, the measured added resistivity is typically four times r²SCAN's, and can be far more, probably because the carriers' own scattering is left out. So these values aren't those of a crystal with that many free carriers. The change in the force constants is cut off beyond the nearest atoms, in every method alike. Against r²SCAN's own forces for a frozen sound wave, on ten dopants, that put the bonds' part of the scattering off by about 10% in the middle of the acoustic band, and by a typical factor of 1.5 (2.7 at worst) at the lowest frequencies tested, either way. Against published calculations of 12 defects, r²SCAN's added resistivity is within 40% for nine. For three shallow dopants it's about two to four times smaller than theirs, which we haven't explained."}, "results": {"r²SCAN": {"mean_conductivity_at_300_K_without_free_carriers_W_per_m_K": {"pure": 24.6, "1e17 per cm³": 24.6, "1e18 per cm³": 24.6, "1e19 per cm³": 23.9, "1e20 per cm³": 19.9, "1e21 per cm³": 11.4}, "defects_per_cm3_that_lower_it_by": {"a tenth": 4.1e+19, "half": 7.8e+20}, "with_1e20_defects_per_cm3": {"fall_at_300_K_percent": 19, "added_thermal_resistivity_at_300_K_m_K_per_kW": 9.6, "other_conductivities_W_per_m_K": {"across c, at 300 K": {"pure": 27.8, "with_defects": 21.8}, "along c, at 300 K": {"pure": 18.2, "with_defects": 16.2}, "at 200 K": {"pure": 43.5, "with_defects": 31.8}, "at 400 K": {"pure": 17.2, "with_defects": 14.7}, "at 600 K": {"pure": 10.6, "with_defects": 9.56}, "with boundaries that limit free paths to 20 nm, at 300 K": {"pure": 5.76, "with_defects": 4.76}, "with boundaries that limit free paths to 100 nm, at 300 K": {"pure": 10.4, "with_defects": 8.02}, "with boundaries that limit free paths to 1000 nm, at 300 K": {"pure": 17.0, "with_defects": 13.0}}, "below_which_half_of_the_heat_is_carried_by_relaxation_times_at_300_K": {"frequency_THz": {"pure": 1.7}, "free_path_nm": {"pure": 180}}, "mean_scattering_rates_of_phonons_at_300_K_per_ns": {"0.5 THz": {"by_the_defects": 0.033, "in_the_pure_crystal": 1.8}, "1 THz": {"by_the_defects": 0.49, "in_the_pure_crystal": 8.0}, "1.5 THz": {"by_the_defects": 2.3, "in_the_pure_crystal": 21}, "2 THz": {"by_the_defects": 8.1, "in_the_pure_crystal": 37}, "3 THz": {"by_the_defects": 66, "in_the_pure_crystal": 130}, "4 THz": {"by_the_defects": 83, "in_the_pure_crystal": 170}}}, "lowest_resonance": {"frequency_THz": 2.6}, "the_neighbours_of_the_empty_site": [{"to": "3 Ga", "distance_Å": 2.21}, {"to": "3 O", "distance_Å": 2.56}, {"to": "1 Zn", "distance_Å": 2.56}, {"to": "3 O", "distance_Å": 2.6}], "O's_neighbours_in_the_pure_crystal": [{"to": "3 Ga", "distance_Å": 1.92, "stretching_constant_eV_per_Å2": 7.7}, {"to": "1 Zn", "distance_Å": 2.52, "stretching_constant_eV_per_Å2": -0.7}]}, "HSE06": {"mean_conductivity_at_300_K_without_free_carriers_W_per_m_K": {"pure": 25.5, "1e17 per cm³": 25.5, "1e18 per cm³": 25.4, "1e19 per cm³": 24.8, "1e20 per cm³": 20.9, "1e21 per cm³": 12.2}, "defects_per_cm3_that_lower_it_by": {"a tenth": 4.6e+19, "half": 8.6e+20}, "with_1e20_defects_per_cm3": {"fall_at_300_K_percent": 18, "added_thermal_resistivity_at_300_K_m_K_per_kW": 8.5, "other_conductivities_W_per_m_K": {"across c, at 300 K": {"pure": 28.7, "with_defects": 22.9}, "along c, at 300 K": {"pure": 19.1, "with_defects": 17.1}, "at 200 K": {"pure": 44.8, "with_defects": 33.3}, "at 400 K": {"pure": 17.8, "with_defects": 15.3}, "at 600 K": {"pure": 11.0, "with_defects": 10.0}, "with boundaries that limit free paths to 20 nm, at 300 K": {"pure": 5.88, "with_defects": 4.92}, "with boundaries that limit free paths to 100 nm, at 300 K": {"pure": 10.7, "with_defects": 8.38}, "with boundaries that limit free paths to 1000 nm, at 300 K": {"pure": 17.4, "with_defects": 13.6}}, "below_which_half_of_the_heat_is_carried_by_relaxation_times_at_300_K": {"frequency_THz": {"pure": 1.7}, "free_path_nm": {"pure": 180}}, "mean_scattering_rates_of_phonons_at_300_K_per_ns": {"0.5 THz": {"by_the_defects": 0.031, "in_the_pure_crystal": 1.7}, "1 THz": {"by_the_defects": 0.45, "in_the_pure_crystal": 8.2}, "1.5 THz": {"by_the_defects": 2.1, "in_the_pure_crystal": 20}, "2 THz": {"by_the_defects": 6.6, "in_the_pure_crystal": 35}, "3 THz": {"by_the_defects": 59, "in_the_pure_crystal": 120}, "4 THz": {"by_the_defects": 73, "in_the_pure_crystal": 170}}}, "lowest_resonance": {"frequency_THz": 3.1}, "the_neighbours_of_the_empty_site": [{"to": "3 Ga", "distance_Å": 2.16}, {"to": "1 O", "distance_Å": 2.55}, {"to": "3 O", "distance_Å": 2.57}, {"to": "1 O", "distance_Å": 2.58}, {"to": "1 Zn", "distance_Å": 2.59}, {"to": "1 O", "distance_Å": 2.61}], "O's_neighbours_in_the_pure_crystal": [{"to": "3 Ga", "distance_Å": 1.91, "stretching_constant_eV_per_Å2": 7.0}, {"to": "1 Zn", "distance_Å": 2.54, "stretching_constant_eV_per_Å2": -0.8}]}, "PBEsol": {"mean_conductivity_at_300_K_without_free_carriers_W_per_m_K": {"pure": 23.3, "1e17 per cm³": 23.3, "1e18 per cm³": 23.2, "1e19 per cm³": 22.7, "1e20 per cm³": 19.0, "1e21 per cm³": 10.9}, "defects_per_cm3_that_lower_it_by": {"a tenth": 4.3e+19, "half": 8.2e+20}, "with_1e20_defects_per_cm3": {"fall_at_300_K_percent": 19, "added_thermal_resistivity_at_300_K_m_K_per_kW": 9.7, "other_conductivities_W_per_m_K": {"across c, at 300 K": {"pure": 26.2, "with_defects": 20.7}, "along c, at 300 K": {"pure": 17.5, "with_defects": 15.6}, "at 200 K": {"pure": 41.0, "with_defects": 30.3}, "at 400 K": {"pure": 16.3, "with_defects": 14.0}, "at 600 K": {"pure": 10.2, "with_defects": 9.2}, "with boundaries that limit free paths to 20 nm, at 300 K": {"pure": 5.48, "with_defects": 4.55}, "with boundaries that limit free paths to 100 nm, at 300 K": {"pure": 9.81, "with_defects": 7.67}, "with boundaries that limit free paths to 1000 nm, at 300 K": {"pure": 16.0, "with_defects": 12.4}}, "below_which_half_of_the_heat_is_carried_by_relaxation_times_at_300_K": {"frequency_THz": {"pure": 1.6}, "free_path_nm": {"pure": 190}}, "mean_scattering_rates_of_phonons_at_300_K_per_ns": {"0.5 THz": {"by_the_defects": 0.037, "in_the_pure_crystal": 1.9}, "1 THz": {"by_the_defects": 0.54, "in_the_pure_crystal": 8.4}, "1.5 THz": {"by_the_defects": 2.5, "in_the_pure_crystal": 22}, "2 THz": {"by_the_defects": 10, "in_the_pure_crystal": 40}, "3 THz": {"by_the_defects": 66, "in_the_pure_crystal": 120}, "4 THz": {"by_the_defects": 85, "in_the_pure_crystal": 190}}}, "lowest_resonance": {"frequency_THz": 2.5}, "the_neighbours_of_the_empty_site": [{"to": "3 Ga", "distance_Å": 2.14}, {"to": "1 O", "distance_Å": 2.55}, {"to": "2 O", "distance_Å": 2.58}, {"to": "1 Zn", "distance_Å": 2.59}, {"to": "2 O", "distance_Å": 2.59}], "O's_neighbours_in_the_pure_crystal": [{"to": "3 Ga", "distance_Å": 1.91, "stretching_constant_eV_per_Å2": 6.9}, {"to": "1 Zn", "distance_Å": 2.52, "stretching_constant_eV_per_Å2": -0.7}]}}, "agreement": "At 300 K, 1e20 of these defects per cm³ lower the mean conductivity by 19% in r²SCAN, 18% in HSE06 and 19% in PBEsol. So the methods agree closely on the added resistivity, whose largest value is 1.14 times the smallest. The lowest resonance is at 2.6 THz in r²SCAN, 3.1 THz in HSE06 and 2.5 THz in PBEsol.", "structure": {"host": {"cell_in_Å": {"r²SCAN": {"a": 3.317, "c": 25.809}, "HSE06": {"a": 3.313, "c": 25.837}, "PBEsol": {"a": 3.317, "c": 25.791}}, "sites_in_r²SCAN": [["Zn", "3a", 0.0, 0.0, -0.0004], ["In", "3a", 0.0, 0.0, 0.2153], ["Ga", "3a", 0.0, 0.0, 0.4313], ["O", "3a", 0.0, 0.0, 0.0973], ["O", "3a", 0.0, 0.0, 0.3548], ["O", "3a", 0.0, 0.0, 0.507], ["O", "3a", 0.0, 0.0, 0.9232]], "starting_structure": "a calculated one from the Materials Project"}, "nearby_atoms_in_r²SCAN_in_Å_from_the_empty_site_with_x_along_a_and_y_in_the_plane_of_a_and_b": [["Ga", -1.91, -1.1, 0.04], ["Ga", 0.0, 2.21, 0.04], ["Ga", 1.91, -1.1, 0.04], ["Zn", 0.0, 0.0, -2.56], ["O", -1.58, -0.91, -1.79], ["O", 0.0, 1.83, -1.79], ["O", 1.58, -0.91, -1.79], ["O", -1.57, -0.91, 1.86], ["O", 0.0, 1.82, 1.86], ["O", 1.57, -0.91, 1.86], ["In", 0.0, 0.0, 3.11], ["O", 1.71, -2.96, 0.01], ["O", 1.71, 2.96, 0.01], ["O", -1.71, 2.96, 0.01], ["O", 3.42, 0.0, 0.01], ["O", -3.42, 0.0, 0.01], ["O", -1.71, -2.96, 0.01]]}, "notes": {"on all the methods": ["These values are for this defect alone, spread at random, with no clusters or precipitates. The higher concentrations may be far more than the crystal can dissolve.", "A charged defect comes with free carriers or with other defects that balance its charge, and their own scattering is left out, as is any heat that carriers conduct. For a shallow dopant, the free carriers can scatter more than the dopant does.", "The charge's pull on the ions is included only within the supercell. In 16 tests in r²SCAN, carrying it on to 11 Å by Coulomb's law typically raised the added resistivity by about 10% (from −4 to +21%), so it's probably a little low here, unless other charges screen that pull. The rates at the lowest frequencies typically rose by half, and at most nearly threefold, while some others fell. In 56 more tests it moved the lowest resonance by over 10% in about a tenth, and at most by a factor of two.", "In r²SCAN the defect has less symmetry in the small supercell than in the large one. So where HSE06 and PBEsol split neighbours or stiffnesses that are alike in r²SCAN, that's probably their small supercell's doing.", "Spin–orbit coupling is left out.", "In r²SCAN, the added resistivity at 1e20 per cm³ changes by under 0.1% without the finest mesh of wavevectors, by relaxation times, and by 28% if the second neighbours' own force constants come from the strain alone. So the change in the bonds reaches far, and some of it probably lies beyond the atoms that were moved.", "The real material's atoms are disordered, which scatters phonons strongly. This ordered model conducts much better, so a defect lowers its conductivity by a larger share.", "The pure crystal's own force constants and scattering rates were calculated once beforehand, in 1,491 core-hours, which the runs below leave out.", "VASP prints its BRMIX warning once in a charged cell's first, rough run, since that starts from neutral atoms' density. That one is harmless."]}, "run_times": ["r²SCAN relaxation in VASP, 3 runs (62 atoms): 735 to 1,547 s each on 16 vCPUs (AMD EPYC, Intel Xeon).", "r²SCAN force constants in VASP, 3 runs (62 atoms): 943 to 4,662 s each on 16 vCPUs (AMD EPYC, Intel Xeon).", "the change in the force constants, and the supercell's stability, 4 runs: 1 to 2 s each on 4 vCPUs (AMD EPYC, Intel Xeon).", "r²SCAN relaxation in VASP, 2 runs (174 atoms): 727 to 2,352 s each on 32 vCPUs (AMD EPYC).", "r²SCAN force constants in VASP, 2 runs (174 atoms): 1,922 to 3,125 s each on 32 vCPUs (AMD EPYC, Intel Xeon).", "the T-matrix, and the Boltzmann equation in phono3py, 3 runs: 188 to 283 s each on 16 vCPUs (AMD EPYC, Intel Xeon).", "the scattering's phase shifts, for any resonances, 3 runs: 69 to 100 s each on 16 vCPUs (AMD EPYC).", "HSE06 relaxation in VASP (62 atoms): 1,815 s on 16 vCPUs (AMD EPYC).", "HSE06 force constants in VASP, 3 runs (62 atoms): 1,807 to 2,752 s each on 16 vCPUs (AMD EPYC, Intel Xeon).", "PBEsol relaxation in VASP (62 atoms): 226 s on 16 vCPUs (AMD EPYC).", "PBEsol force constants in VASP (62 atoms): 869 s on 16 vCPUs (AMD EPYC)."]}